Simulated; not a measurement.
{"formula": "Ba4N2IBr", "space_group": "R-3m", "property": "relaxed structure and formation energy", "method": {"name": "r²SCAN+rVV10", "program": "dft"}, "notes": ["A learned potential took the relaxation's first steps, and DFT finished it. No distortion of lower symmetry was looked for, except any that an order of spins or orbitals brings, so the crystal may be unstable against one.", "The values with spin–orbit coupling rest on a further run, with no atom moved. All the others leave it out.", "The hull is built from a list of measured and predicted phases of these elements, in the same method. Most of those were relaxed by a learned potential and then loosely by DFT, which in a few left the potential's cell as it was.", "A label such as Ba1 counts that element's sites, in the structure's order.", "The formation energy is relative to bcc Ba, N₂ molecules, solid I₂ and solid Br₂.", "Our list of phases has no other structure of this formula, so none was compared.", "The gap in r²SCAN+rVV10 is typically 20 to 30% too narrow, by our tests."], "values": {"formation_energy_eV_per_atom": -1.402, "energy_above_hull_meV_per_atom": 1, "cohesive_energy_eV_per_atom": 4.08, "band_gap_eV": 1.24, "gap_is_direct": true, "least_direct_gap_eV": 1.24, "density_g_per_cm3": 5.42, "volume_Å3_per_atom": 30.03, "magnetic_order": "none", "formation_energy_with_spin_orbit_eV_per_atom": -1.399, "band_gap_with_spin_orbit_eV": 1.23, "least_direct_gap_with_spin_orbit_eV": 1.23, "dimensions_of_bonding": 3, "is_polar": false, "nearest_neighbours_Å": {"Ba–N": 2.8, "Ba–Br": 3.43, "Ba–I": 3.62}, "neighbours": {"Ba1": "3 N at 2.80 Å and 3 Br at 3.43 Å [BaN₃Br₃ octahedron, angles 74 to 96°]", "Ba2": "3 N at 2.80 Å and 3 I at 3.62 Å [BaN₃I₃ octahedron, angles 70 to 96°]", "N": "6 Ba at 2.80 Å", "I": "6 Ba at 3.62 Å", "Br": "6 Ba at 3.43 Å"}, "shortest_distances_of_other_pairs_Å": {"Ba–Ba": 3.76}, "lowest_mixture_of_other_formulas": [{"formula": "Ba2NBr", "space_group": "R-3m", "share_of_atoms": 0.5, "formation_energy_eV_per_atom": -1.494, "structure_is_from": "the Materials Project"}, {"formula": "Ba2NI", "space_group": "R-3m", "share_of_atoms": 0.5, "formation_energy_eV_per_atom": -1.312, "structure_is_by_analogy": true}], "energy_above_that_mixture_meV_per_atom": 1}, "structure": {"cell": {"a": 4.144, "c": 48.453}, "sites": [["Ba", "6c", 0, 0, 0.1159], ["Ba", "6c", 0, 0, 0.3893], ["N", "6c", 0, 0, 0.2473], ["I", "3a", 0, 0, 0], ["Br", "3b", 0, 0, 0.5]], "relaxed_in": "r²SCAN+rVV10", "before_relaxation": {"source": "a calculated one, made by putting other elements into a structure from the Materials Project or the Crystallography Open Database and relaxing it with the learned potential PET-OMat", "space_group": "R-3m", "cell": {"a": 4.216, "c": 49.132}, "sites": [["Ba", "6c", 0, 0, 0.1158], ["Ba", "6c", 0, 0, 0.3892], ["N", "6c", 0, 0, 0.2475], ["I", "3a", 0, 0, 0], ["Br", "3b", 0, 0, 0.5]]}}, "notes_on_the_results": {"notes": ["Through its 3 N and 3 Br, Ba1 shares edges with 12 Ba, and corners with 6 Ba (Ba–N/Br–Ba 180°). Through its 3 N and 3 I, Ba2 shares edges with 12 Ba, and corners with 6 Ba (Ba–N/I–Ba 180°).", "The relaxed crystal is itself among the listed phases, one built by analogy with a form of Sr₄N₂IBr.", "No moments survive from a start with parallel spins.", "The band gap is direct, at the zone-boundary point k = (0, 0.5, 1). Here k is in the reciprocal axes of the conventional cell."], "on_the_method": {"known_error": "On compounds with a large volume per atom in our tests, it missed measured formation enthalpies by 0.06 eV per atom and volumes by 1.7% on average. Its competing phases and elements may have used any of our builds. Put on one zero, their energies agreed within 0.13 meV per atom in nine of ten, but about one magnetic run in fifty ended in another state."}}, "run_times": {"relaxation_and_ground_state": ["The learned potential PET-MAD, first guess at the structure, which DFT may not use (8 atoms): 11 s on 4 vCPUs (Intel Xeon).", "r²SCAN+rVV10 single point, 3 runs (8 atoms): from 6 s (25 k-points) to 9 s (196 k-points) on 4 vCPUs (AMD EPYC), summing to 23 s.", "r²SCAN+rVV10 relaxation (8 atoms, 49 k-points, 5 steps): 12 s on 4 vCPUs (AMD EPYC).", "r²SCAN+rVV10 single point with band energies, 2 runs (8 atoms, 49 k-points): 11 s (bands at 5 k-points) and 13 s (bands at 28 k-points) on 4 vCPUs (Intel Xeon).", "r²SCAN+rVV10+SOC single point with band energies (8 atoms, 25 k-points, bands at 8 k-points): 7 s on 16 vCPUs (AMD EPYC).", "Together these used 6.5 vCPU-minutes."]}}